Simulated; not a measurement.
{"formula": "CuNiAlF6", "space_group": "P-31c", "property": "effective masses", "method": {"name": "r²SCAN+U without spin–orbit coupling or phonons, as the bare bands' conductivity masses, averaged over each edge's carriers at 300 K", "program": "The DFT code and BoltzTraP2 26.3.1"}, "notes": ["A carrier's mass is the harmonic mean over directions.", "The distance to the next band is the least at one k-point, among the states within 0.1 eV of the edge.", "The moments are held in their order, which a real crystal may have lost at 300 K. Another order, even of nearly the same energy, can halve or double a heavy mass.", "Values are capped at 50 mₑ. A heavier mass is only rough, and the interpolation's noise can make it far too light.", "These masses can depend strongly on the U, and with the same U two codes differed by a quarter in one of our tests. Real carriers in such a crystal may hop as small polarons, which are left out.", "Coordinates of k are in the reciprocal axes of the conventional cell.", "The remaining notes are on the crystal's structure and ground state.", "In our tests on five chlorides and bromides, the gap in r²SCAN with a U was up to 1.5 eV too narrow. We have tested no fluoride, whose gap may be several eV too narrow.", "r²SCAN+U can choose the wrong magnetic order, or give one to a crystal that really has none."], "caution": "Some of these results are doubtful; see the notes after them.", "values": {"electron_mass_mₑ": "over 50", "electron_masses_by_direction_mₑ": {"in the ab plane": 35, "along c": "over 50"}, "electron_density_of_states_mass_mₑ": 38, "effective_density_of_conduction_states_at_300_K_per_cm3": 5.8e+21, "conduction_bottom_at": "L", "distance_to_the_next_conduction_band_of_its_spin_eV": 0.0, "hole_mass_mₑ": 27, "hole_masses_by_direction_mₑ": {"in the ab plane": 32, "along c": 20}, "hole_density_of_states_mass_mₑ": 39, "effective_density_of_valence_states_at_300_K_per_cm3": 6e+21, "valence_top_at": "near k = (0.33, 0.31, 0.35)", "distance_to_the_next_valence_band_of_its_spin_eV": 0.0}, "structure": {"cell": {"a": 5.07, "c": 9.211}, "sites": [["Cu", "2b", 0, 0, 0], ["Ni", "2c", "1/3", "2/3", 0.25], ["Al", "2d", "2/3", "1/3", 0.25], ["F", "12i", 0.0292, 0.3767, 0.6402]], "relaxed_in": "r²SCAN+U (U = 2.4 eV on Ni)", "starting_structure": "a calculated one from the Alexandria database"}, "ground_state": {"method": "r²SCAN+U", "program": "dft", "energy_above_hull_meV_per_atom": 138, "magnetic_order": "antiferromagnetic", "kind_of_order_is_decided_in_this_method": false}, "notes_on_the_results": {"notes": ["Electrons, whose edge lies at L: 34.7 mₑ in the ab plane and 520 along c, with a harmonic mean of 50. Their density-of-states mass, with all bands and valleys, is 37.6 mₑ. At the edge's own wavevector, the next band of its spin lies 0.07 eV higher. Among the states within 0.1 eV of the edge, that vertical distance falls to zero.", "The gap of these bands, 1.03 eV, is well under HSE06's, 3.03, but HSE06 can overstate the gaps of such compounds, so either may be the nearer.", "The remaining notes are on the crystal's structure and ground state.", "The magnetic order is undecided, since the lowest states are too close to rank with confidence."], "on_the_method": {"known_error": "We have no test on magnets or on bands as narrow as its electrons' and holes', whose masses depend strongly on the functional and the U, and whose real carriers often hop as small polarons."}}, "run_times": {"this_property": ["r²SCAN+U single point with band energies, 6 runs (18 atoms, 256 k-points, spin-polarised): from 15 s (bands at 1 k-point) to 80 s (bands at 320 k-points) on 16 vCPUs (AMD EPYC), summing to 4.1 min.", "BoltzTraP2, band interpolation and Boltzmann transport (18 atoms, 26 bands, 139 irreducible k-points): 12 s on 4 vCPUs (AMD EPYC).", "Together these used 67 vCPU-minutes."]}}